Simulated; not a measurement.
{"material": "amorphous Tm₀.₉Ta₀.₁O₁.₆ on GaN", "family": "amorphous insulators on GaN and silicon carbide", "design": {"channel": "GaN", "host": "Tm", "guest": "Ta", "share": 0.1, "nitrogen": 0}, "what": "one periodic stack of amorphous Tm₀.₉Ta₀.₁O₁.₆ and GaN(0001), with two interfaces", "formula": "Ga120Ta4Tm36H18N120O73", "method": "Quenched from the melt with the learned potential PET-MAD, and partly relaxed in r²SCAN (our DFT code) with the channel's inner planes held. The barriers use this stack's line-up, HSE06 edges for the channel, and dielectric-dependent PBE0 edges for the vibrating glass. The channel is two mirrored halves, whose backs are capped with hydrogen and face each other across a gap.", "check_against_measurements": {"summary": "Barriers for holes were compared with 18 photoemission values from three groups, mostly of simple oxides on GaN. A change of insulator within one group's values was 0.63 eV off, against 1.03 eV for predicting no change, but among the metal oxides alone it was hardly better than predicting no change. Barriers for electrons failed the same check (1.6 eV off, no better than no change), and oxynitrides, the interface's own dipole and the other properties are unchecked.", "properties": {"barrier for holes": {"bar": "missed, with an error in a change of 0.63 eV, where 0.5 was allowed and predicting no change gives 1.03", "least_change_taken_as_resolved": "0.65 eV"}}, "failed": {"barrier for electrons": "an error in a change of 1.63 eV, against a bar of 0.50 and 1.60 for predicting no change"}}, "known_limit": "Against 12 measured cases on GaN and SiC, ten of this method's conduction edges were within about 0.8 eV, as often high as low. MgO's was about 3 eV too low, and that of an oxide of Al and Ti 1.5 eV too high. So a change in the barrier for electrons between insulators was no better than predicting none. Where our DFT code holds a lanthanide's 4f shell in the core, it uses pslibrary's PAW files with an added f projector. That projector was set by agreement with VASP, so a repeat in VASP isn't wholly independent.", "caveats": ["The learned potential treated Tm as Lu. DFT has Tm with its 4f shell in the core, so the edges leave out any 4f levels.", "By our own rule, a cell is partly crystallised if its cations' strongest Bragg peak is over half a perfect crystal's. Glassy ones have 0.15 to 0.4 of it, and some lie between.", "The hybrid's gaps of these glasses can miss those of real films by about 2 eV either way. Silica's is 9.9 eV against a measured 8.9 (Afanas'ev and Stesmans, 2000), and MgO's barriers on GaN are 2.3 eV for holes and 0.1 for electrons, against a measured 1.2 and 2.8 (Supardan and colleagues, 2019)."], "quench_ps": 13.8, "partly_crystallised": false, "strongest_bragg_peak_of_the_cations": 0.272, "barriers_ev": {"electrons": 1.389, "holes": 1.259}, "r2scan_gap_at_one_k_point_ev": 2.377, "largest_force_left_ev_angstrom": 0.06, "structure_from_learned_potential": {"lattice_angstrom": [[9.567, 5.524, 0.0], [-9.567, 5.524, 0.0], [0.0, 0.0, 45.507]], "sites_fractional": [["Ga", 0.0035, 0.5027, 0.6132], ["Ga", 0.1701, 0.8393, 0.6171], ["Ga", 0.9993, 0.0066, 0.6169], ["Ga", 0.168, 0.3389, 0.6166], ["Ga", 0.3282, 0.6661, 0.6152], ["Ga", 0.3329, 0.1687, 0.6175], ["Ga", 0.5023, 0.5047, 0.6164], ["Ga", 0.6683, 0.8395, 0.6164], ["Ga", 0.501, 0.0047, 0.6159], ["Ga", 0.6676, 0.334, 0.6154], ["Ga", 0.8352, 0.6681, 0.6168], ["Ga", 0.8369, 0.1754, 0.6171], ["N", 0.1672, 0.6741, 0.6015], ["N", 0.3335, 0.0045, 0.6022], ["N", 0.1678, 0.1709, 0.6034], ["N", 0.3351, 0.5022, 0.6019], ["N", 0.4981, 0.8349, 0.6029], ["N", 0.4991, 0.3355, 0.6029], ["N", 0.6701, 0.6717, 0.603], ["N", 0.8339, 0.0051, 0.6024], ["N", 0.6678, 0.1684, 0.602], ["N", 0.8346, 0.5024, 0.6018], ["N", 0.0016, 0.8387, 0.6036], ["N", 0.0035, 0.3363, 0.601], ["Ga", 0.1671, 0.6683, 0.5589], ["Ga", 0.3332, 0.0006, 0.5595], ["Ga", 0.167, 0.1673, 0.56], ["Ga", 0.3334, 0.4998, 0.5593], ["Ga", 0.4999, 0.8336, 0.5596], ["Ga", 0.4994, 0.3333, 0.5598], ["Ga", 0.6673, 0.6674, 0.5597], ["Ga", 0.8336, 0.0008, 0.5597], ["Ga", 0.6672, 0.1667, 0.5594], ["Ga", 0.8332, 0.5004, 0.5591], ["Ga", 0.0004, 0.8341, 0.5601], ["Ga", 0.0004, 0.3328, 0.5589], ["N", 0.0, 0.5, 0.5454], ["N", 0.1667, 0.8333, 0.5454], ["N", 0.0, 0.0, 0.5454], ["N", 0.1667, 0.3333, 0.5454], ["N", 0.3333, 0.6667, 0.5454], ["N", 0.3333, 0.1667, 0.5454], ["N", 0.5, 0.5, 0.5454], ["N", 0.6667, 0.8333, 0.5454], ["N", 0.5, 0.0, 0.5454], ["N", 0.6667, 0.3333, 0.5454], ["N", 0.8333, 0.6667, 0.5454], ["N", 0.8333, 0.1667, 0.5454], ["Ga", 0.0, 0.5, 0.5024], ["Ga", 0.1667, 0.8333, 0.5024], ["Ga", 0.0, 0.0, 0.5024], ["Ga", 0.1667, 0.3333, 0.5024], ["Ga", 0.3333, 0.6667, 0.5024], ["Ga", 0.3333, 0.1667, 0.5024], ["Ga", 0.5, 0.5, 0.5024], ["Ga", 0.6667, 0.8333, 0.5024], ["Ga", 0.5, 0.0, 0.5024], ["Ga", 0.6667, 0.3333, 0.5024], ["Ga", 0.8333, 0.6667, 0.5024], ["Ga", 0.8333, 0.1667, 0.5024], ["N", 0.1667, 0.6667, 0.4883], ["N", 0.3333, 1.0, 0.4883], ["N", 0.1667, 0.1667, 0.4883], ["N", 0.3333, 0.5, 0.4883], ["N", 0.5, 0.8333, 0.4883], ["N", 0.5, 0.3333, 0.4883], ["N", 0.6667, 0.6667, 0.4883], ["N", 0.8333, 1.0, 0.4883], ["N", 0.6667, 0.1667, 0.4883], ["N", 0.8333, 0.5, 0.4883], ["N", 0.0, 0.8333, 0.4883], ["N", 1.0, 0.3333, 0.4883], ["Ga", 0.1667, 0.6667, 0.4453], ["Ga", 0.3333, 1.0, 0.4453], ["Ga", 0.1667, 0.1667, 0.4453], ["Ga", 0.3333, 0.5, 0.4453], ["Ga", 0.5, 0.8333, 0.4453], ["Ga", 0.5, 0.3333, 0.4453], ["Ga", 0.6667, 0.6667, 0.4453], ["Ga", 0.8333, 1.0, 0.4453], ["Ga", 0.6667, 0.1667, 0.4453], ["Ga", 0.8333, 0.5, 0.4453], ["Ga", 0.0, 0.8333, 0.4453], ["Ga", 1.0, 0.3333, 0.4453], ["N", 0.0, 0.5, 0.4313], ["N", 0.1667, 0.8333, 0.4313], ["N", 0.0, 0.0, 0.4313], ["N", 0.1667, 0.3333, 0.4313], ["N", 0.3333, 0.6667, 0.4313], ["N", 0.3333, 0.1667, 0.4313], ["N", 0.5, 0.5, 0.4313], ["N", 0.6667, 0.8333, 0.4313], ["N", 0.5, 0.0, 0.4313], ["N", 0.6667, 0.3333, 0.4313], ["N", 0.8333, 0.6667, 0.4313], ["N", 0.8333, 0.1667, 0.4313], ["Ga", 0.0, 0.5, 0.3883], ["Ga", 0.1667, 0.8333, 0.3883], ["Ga", 0.0, 0.0, 0.3883], ["Ga", 0.1667, 0.3333, 0.3883], ["Ga", 0.3333, 0.6667, 0.3883], ["Ga", 0.3333, 0.1667, 0.3883], ["Ga", 0.5, 0.5, 0.3883], ["Ga", 0.6667, 0.8333, 0.3883], ["Ga", 0.5, 0.0, 0.3883], ["Ga", 0.6667, 0.3333, 0.3883], ["Ga", 0.8333, 0.6667, 0.3883], ["Ga", 0.8333, 0.1667, 0.3883], ["N", 0.1667, 0.6667, 0.3742], ["N", 0.3333, 1.0, 0.3742], ["N", 0.1667, 0.1667, 0.3742], ["N", 0.3333, 0.5, 0.3742], ["N", 0.5, 0.8333, 0.3742], ["N", 0.5, 0.3333, 0.3742], ["N", 0.6667, 0.6667, 0.3742], ["N", 0.8333, 1.0, 0.3742], ["N", 0.6667, 0.1667, 0.3742], ["N", 0.8333, 0.5, 0.3742], ["N", 0.0, 0.8333, 0.3742], ["N", 1.0, 0.3333, 0.3742], ["H", 0.3333, 1.0, 0.3518], ["H", 0.1667, 0.1667, 0.3518], ["H", 0.3333, 0.5, 0.3518], ["H", 0.5, 0.8333, 0.3518], ["H", 0.6667, 0.6667, 0.3518], ["H", 0.6667, 0.1667, 0.3518], ["H", 0.8333, 0.5, 0.3518], ["H", 0.0, 0.8333, 0.3518], ["H", 1.0, 0.3333, 0.3518], ["Ga", 0.0002, 0.4953, 0.0017], ["Ga", 0.1585, 0.8254, 0.0021], ["Ga", 0.0042, 0.0045, 0.0006], ["Ga", 0.1702, 0.3296, 0.0018], ["Ga", 0.3315, 0.6635, 0.9983], ["Ga", 0.336, 0.1668, 0.0006], ["Ga", 0.4993, 0.5014, 0.9964], ["Ga", 0.6686, 0.8326, 0.9985], ["Ga", 0.4949, 0.9953, 0.9969], ["Ga", 0.6662, 0.3342, 0.9975], ["Ga", 0.83, 0.6633, 0.0009], ["Ga", 0.8347, 0.1673, 0.0083], ["N", 0.1661, 0.6617, 0.0151], ["N", 0.3319, 0.9954, 0.0133], ["N", 0.1702, 0.1647, 0.0156], ["N", 0.3345, 0.5007, 0.0138], ["N", 0.4997, 0.8327, 0.012], ["N", 0.5033, 0.3364, 0.0132], ["N", 0.6649, 0.6668, 0.0138], ["N", 0.8342, 0.9996, 0.0145], ["N", 0.6632, 0.1639, 0.0122], ["N", 0.832, 0.4959, 0.0141], ["N", 0.9951, 0.8333, 0.0148], ["N", 0.0028, 0.3303, 0.0162], ["Ga", 0.1675, 0.666, 0.0574], ["Ga", 0.3334, 0.9995, 0.0567], ["Ga", 0.1674, 0.1663, 0.0577], ["Ga", 0.3349, 0.5011, 0.0565], ["Ga", 0.4997, 0.833, 0.0559], ["Ga", 0.5008, 0.3351, 0.0562], ["Ga", 0.6657, 0.6661, 0.0565], ["Ga", 0.8333, 0.9976, 0.058], ["Ga", 0.6637, 0.1664, 0.0572], ["Ga", 0.8328, 0.4994, 0.0569], ["Ga", 0.9991, 0.8331, 0.0574], ["Ga", 0.0024, 0.3348, 0.0588], ["N", 0.0, 0.5, 0.0711], ["N", 0.1667, 0.8333, 0.0711], ["N", 0.0, 0.0, 0.0711], ["N", 0.1667, 0.3333, 0.0711], ["N", 0.3333, 0.6667, 0.0711], ["N", 0.3333, 0.1667, 0.0711], ["N", 0.5, 0.5, 0.0711], ["N", 0.6667, 0.8333, 0.0711], ["N", 0.5, 0.0, 0.0711], ["N", 0.6667, 0.3333, 0.0711], ["N", 0.8333, 0.6667, 0.0711], ["N", 0.8333, 0.1667, 0.0711], ["Ga", 0.0, 0.5, 0.1141], ["Ga", 0.1667, 0.8333, 0.1141], ["Ga", 0.0, 0.0, 0.1141], ["Ga", 0.1667, 0.3333, 0.1141], ["Ga", 0.3333, 0.6667, 0.1141], ["Ga", 0.3333, 0.1667, 0.1141], ["Ga", 0.5, 0.5, 0.1141], ["Ga", 0.6667, 0.8333, 0.1141], ["Ga", 0.5, 0.0, 0.1141], ["Ga", 0.6667, 0.3333, 0.1141], ["Ga", 0.8333, 0.6667, 0.1141], ["Ga", 0.8333, 0.1667, 0.1141], ["N", 0.1667, 0.6667, 0.1282], ["N", 0.3333, 1.0, 0.1282], ["N", 0.1667, 0.1667, 0.1282], ["N", 0.3333, 0.5, 0.1282], ["N", 0.5, 0.8333, 0.1282], ["N", 0.5, 0.3333, 0.1282], ["N", 0.6667, 0.6667, 0.1282], ["N", 0.8333, 1.0, 0.1282], ["N", 0.6667, 0.1667, 0.1282], ["N", 0.8333, 0.5, 0.1282], ["N", 0.0, 0.8333, 0.1282], ["N", 1.0, 0.3333, 0.1282], ["Ga", 0.1667, 0.6667, 0.1712], ["Ga", 0.3333, 1.0, 0.1712], ["Ga", 0.1667, 0.1667, 0.1712], ["Ga", 0.3333, 0.5, 0.1712], ["Ga", 0.5, 0.8333, 0.1712], ["Ga", 0.5, 0.3333, 0.1712], ["Ga", 0.6667, 0.6667, 0.1712], ["Ga", 0.8333, 1.0, 0.1712], ["Ga", 0.6667, 0.1667, 0.1712], ["Ga", 0.8333, 0.5, 0.1712], ["Ga", 0.0, 0.8333, 0.1712], ["Ga", 1.0, 0.3333, 0.1712], ["N", 0.0, 0.5, 0.1853], ["N", 0.1667, 0.8333, 0.1853], ["N", 0.0, 0.0, 0.1853], ["N", 0.1667, 0.3333, 0.1853], ["N", 0.3333, 0.6667, 0.1853], ["N", 0.3333, 0.1667, 0.1853], ["N", 0.5, 0.5, 0.1853], ["N", 0.6667, 0.8333, 0.1853], ["N", 0.5, 0.0, 0.1853], ["N", 0.6667, 0.3333, 0.1853], ["N", 0.8333, 0.6667, 0.1853], ["N", 0.8333, 0.1667, 0.1853], ["Ga", 0.0, 0.5, 0.2283], ["Ga", 0.1667, 0.8333, 0.2283], ["Ga", 0.0, 0.0, 0.2283], ["Ga", 0.1667, 0.3333, 0.2283], ["Ga", 0.3333, 0.6667, 0.2283], ["Ga", 0.3333, 0.1667, 0.2283], ["Ga", 0.5, 0.5, 0.2283], ["Ga", 0.6667, 0.8333, 0.2283], ["Ga", 0.5, 0.0, 0.2283], ["Ga", 0.6667, 0.3333, 0.2283], ["Ga", 0.8333, 0.6667, 0.2283], ["Ga", 0.8333, 0.1667, 0.2283], ["N", 0.1667, 0.6667, 0.2424], ["N", 0.3333, 1.0, 0.2424], ["N", 0.1667, 0.1667, 0.2424], ["N", 0.3333, 0.5, 0.2424], ["N", 0.5, 0.8333, 0.2424], ["N", 0.5, 0.3333, 0.2424], ["N", 0.6667, 0.6667, 0.2424], ["N", 0.8333, 1.0, 0.2424], ["N", 0.6667, 0.1667, 0.2424], ["N", 0.8333, 0.5, 0.2424], ["N", 0.0, 0.8333, 0.2424], ["N", 1.0, 0.3333, 0.2424], ["H", 0.3333, 1.0, 0.2648], ["H", 0.1667, 0.1667, 0.2648], ["H", 0.3333, 0.5, 0.2648], ["H", 0.5, 0.8333, 0.2648], ["H", 0.6667, 0.6667, 0.2648], ["H", 0.6667, 0.1667, 0.2648], ["H", 0.8333, 0.5, 0.2648], ["H", 0.0, 0.8333, 0.2648], ["H", 1.0, 0.3333, 0.2648], ["O", 0.4073, 0.7181, 0.7628], ["O", 0.5367, 0.0137, 0.7662], ["O", 0.5086, 0.5159, 0.6572], ["Tm", 0.1959, 0.1773, 0.9333], ["O", 0.4809, 0.467, 0.7626], ["O", 0.1411, 0.2576, 0.8471], ["O", 0.3816, 0.3605, 0.8189], ["Tm", 0.4935, 0.6775, 0.6784], ["O", 0.1867, 0.0038, 0.707], ["O", 0.7744, 0.4367, 0.8932], ["O", 0.2814, 0.0638, 0.8339], ["O", 0.9814, 0.1996, 0.8001], ["Tm", 0.7658, 0.0566, 0.8132], ["O", 0.1542, 0.4606, 0.7723], ["O", 0.1153, 0.7825, 0.9634], ["O", 0.6618, 0.8509, 0.6571], ["O", 0.1828, 0.864, 0.6587], ["O", 0.9933, 0.0147, 0.6583], ["O", 0.3022, 0.6358, 0.655], ["Tm", 0.3812, 0.2346, 0.7485], ["O", 0.018, 0.0212, 0.9602], ["Tm", 0.7516, 0.5941, 0.8717], ["Tm", 0.1153, 0.6212, 0.8688], ["O", 0.1669, 0.3485, 0.6579], ["O", 0.2915, 0.0335, 0.7687], ["Tm", 0.0896, 0.4059, 0.8188], ["Tm", 0.9591, 0.1846, 0.7514], ["O", 0.5891, 0.1003, 0.897], ["O", 0.7237, 0.0759, 0.7189], ["Ta", 0.0087, 0.1993, 0.8803], ["Tm", 0.0228, 0.5288, 0.7547], ["O", 0.6063, 0.7174, 0.7189], ["Tm", 0.0569, 0.9402, 0.7489], ["O", 0.4941, 0.0014, 0.9544], ["Tm", 0.6849, 0.0169, 0.9322], ["O", 0.3303, 0.1692, 0.6592], ["Tm", 0.1576, 0.1923, 0.6899], ["O", 0.7884, 0.9801, 0.7713], ["Tm", 0.6142, 0.8849, 0.7451], ["O", 0.0229, 0.929, 0.796], ["O", 0.9796, 0.4428, 0.9628], ["Tm", 0.4475, 0.0671, 0.8056], ["Tm", 0.4058, 0.7236, 0.8097], ["O", 0.2911, 0.8341, 0.804], ["Tm", 0.7067, 0.6097, 0.7367], ["O", 0.9042, 0.7626, 0.7219], ["Tm", 0.4965, 0.1913, 0.9295], ["O", 0.6641, 0.4626, 0.8324], ["O", 0.5493, 0.5486, 0.8852], ["Tm", 0.764, 0.3915, 0.7998], ["O", 0.673, 0.3275, 0.9562], ["O", 0.1694, 0.317, 0.9621], ["O", 0.2921, 0.8351, 0.8823], ["Ta", 0.5572, 0.4991, 0.8028], ["O", 0.307, 0.5966, 0.7066], ["O", 0.8507, 0.1933, 0.6564], ["O", 0.1849, 0.3477, 0.9019], ["Tm", 0.8596, 0.5019, 0.9372], ["Tm", 0.1602, 0.1425, 0.8081], ["Tm", 0.8495, 0.492, 0.6789], ["O", 0.8395, 0.0951, 0.8576], ["O", 0.4678, 0.163, 0.7105], ["Tm", 0.1544, 0.4691, 0.9378], ["O", 0.0474, 0.0598, 0.8926], ["O", 0.0182, 0.4995, 0.6535], ["O", 0.557, 0.2669, 0.7776], ["O", 0.0262, 0.7484, 0.8553], ["Tm", 0.7695, 0.2603, 0.8723], ["O", 0.568, 0.6628, 0.8134], ["Tm", 0.5018, 0.9094, 0.8735], ["O", 0.6723, 0.347, 0.6554], ["Tm", 0.5095, 0.3466, 0.6807], ["O", 0.6953, 0.2068, 0.8262], ["O", 0.0997, 0.3403, 0.713], ["O", 0.3724, 0.8813, 0.7091], ["O", 0.0907, 0.6072, 0.9144], ["Tm", 0.6188, 0.6793, 0.9271], ["Ta", 0.1467, 0.4887, 0.6822], ["Tm", 0.3137, 0.8553, 0.7545], ["O", 0.3642, 0.2222, 0.8973], ["O", 0.8229, 0.7342, 0.9068], ["Tm", 0.0744, 0.7737, 0.8073], ["O", 0.6969, 0.8642, 0.9587], ["Tm", 0.2691, 0.812, 0.9333], ["O", 0.0257, 0.5327, 0.7076], ["Tm", 0.3115, 0.4846, 0.7428], ["O", 0.5787, 0.8391, 0.906], ["O", 0.8251, 0.6503, 0.9605], ["Tm", 0.1816, 0.9629, 0.874], ["Tm", 0.9833, 0.8425, 0.9388], ["O", 0.3506, 0.1765, 0.9606], ["O", 0.5009, 0.5256, 0.9572], ["O", 0.4782, 0.0147, 0.6558], ["Tm", 0.6465, 0.1995, 0.738], ["O", 0.0911, 0.7471, 0.7596], ["O", 0.8801, 0.2002, 0.9107], ["Tm", 0.3597, 0.3742, 0.8701], ["O", 0.9895, 0.3853, 0.8621], ["O", 0.547, 0.9212, 0.8285], ["Ta", 0.3469, 0.9969, 0.6837], ["O", 0.1918, 0.955, 0.92], ["O", 0.9699, 0.05, 0.7163], ["Tm", 0.9993, 0.8497, 0.6812], ["O", 0.3058, 0.6608, 0.9576], ["O", 0.7412, 0.5654, 0.7804], ["O", 0.8431, 0.323, 0.7604], ["O", 0.2589, 0.5876, 0.8411], ["O", 0.3533, 0.343, 0.7114], ["O", 0.6892, 0.4346, 0.7136], ["Tm", 0.8116, 0.0293, 0.6816], ["O", 0.9872, 0.5354, 0.8057], ["O", 0.8597, 0.6657, 0.6573], ["O", 0.1696, 0.1904, 0.7605]]}, "structure_after_r2scan": {"lattice_angstrom": [[9.567, 5.524, 0.0], [-9.567, 5.524, 0.0], [0.0, 0.0, 45.507]], "sites_fractional": [["Ga", 0.003, 0.5022, 0.6141], ["Ga", 0.1695, 0.8388, 0.6173], ["Ga", 0.9996, 0.0069, 0.6164], ["Ga", 0.1677, 0.3381, 0.6169], ["Ga", 0.3273, 0.6652, 0.6156], ["Ga", 0.3328, 0.1677, 0.6176], ["Ga", 0.5021, 0.5035, 0.6164], ["Ga", 0.6674, 0.8386, 0.6163], ["Ga", 0.5009, 0.0045, 0.6158], ["Ga", 0.67, 0.3355, 0.6158], ["Ga", 0.8359, 0.6687, 0.6167], ["Ga", 0.8361, 0.1753, 0.6169], ["N", 0.1665, 0.6733, 0.6018], ["N", 0.3331, 0.0037, 0.6022], ["N", 0.1686, 0.1714, 0.6032], ["N", 0.3348, 0.5016, 0.6021], ["N", 0.4972, 0.8341, 0.603], ["N", 0.5, 0.3347, 0.6031], ["N", 0.6698, 0.6712, 0.603], ["N", 0.8331, 0.0047, 0.6024], ["N", 0.6674, 0.1689, 0.6019], ["N", 0.8359, 0.5033, 0.6018], ["N", 0.0022, 0.8392, 0.6034], ["N", 0.0038, 0.3367, 0.6013], ["Ga", 0.1669, 0.6681, 0.5592], ["Ga", 0.333, 0.0006, 0.5596], ["Ga", 0.1673, 0.1676, 0.56], ["Ga", 0.3333, 0.4997, 0.5595], ["Ga", 0.4996, 0.8335, 0.5598], ["Ga", 0.4996, 0.3332, 0.56], ["Ga", 0.6673, 0.6673, 0.5599], ["Ga", 0.8333, 0.0008, 0.5597], ["Ga", 0.6671, 0.167, 0.5594], ["Ga", 0.8335, 0.5005, 0.5593], ["Ga", 0.0005, 0.8342, 0.5601], ["Ga", 0.0006, 0.3332, 0.5591], ["N", 0.0, 0.5, 0.5454], ["N", 0.1667, 0.8333, 0.5454], ["N", 0.0, 0.0, 0.5454], ["N", 0.1667, 0.3333, 0.5454], ["N", 0.3333, 0.6667, 0.5454], ["N", 0.3333, 0.1667, 0.5454], ["N", 0.5, 0.5, 0.5454], ["N", 0.6667, 0.8333, 0.5454], ["N", 0.5, 0.0, 0.5454], ["N", 0.6667, 0.3333, 0.5454], ["N", 0.8333, 0.6667, 0.5454], ["N", 0.8333, 0.1667, 0.5454], ["Ga", 0.0, 0.5, 0.5024], ["Ga", 0.1667, 0.8333, 0.5024], ["Ga", 0.0, 0.0, 0.5024], ["Ga", 0.1667, 0.3333, 0.5024], ["Ga", 0.3333, 0.6667, 0.5024], ["Ga", 0.3333, 0.1667, 0.5024], ["Ga", 0.5, 0.5, 0.5024], ["Ga", 0.6667, 0.8333, 0.5024], ["Ga", 0.5, 0.0, 0.5024], ["Ga", 0.6667, 0.3333, 0.5024], ["Ga", 0.8333, 0.6667, 0.5024], ["Ga", 0.8333, 0.1667, 0.5024], ["N", 0.1667, 0.6667, 0.4883], ["N", 0.3333, 1.0, 0.4883], ["N", 0.1667, 0.1667, 0.4883], ["N", 0.3333, 0.5, 0.4883], ["N", 0.5, 0.8333, 0.4883], ["N", 0.5, 0.3333, 0.4883], ["N", 0.6667, 0.6667, 0.4883], ["N", 0.8333, 1.0, 0.4883], ["N", 0.6667, 0.1667, 0.4883], ["N", 0.8333, 0.5, 0.4883], ["N", 0.0, 0.8333, 0.4883], ["N", 1.0, 0.3333, 0.4883], ["Ga", 0.1667, 0.6667, 0.4453], ["Ga", 0.3333, 1.0, 0.4453], ["Ga", 0.1667, 0.1667, 0.4453], ["Ga", 0.3333, 0.5, 0.4453], ["Ga", 0.5, 0.8333, 0.4453], ["Ga", 0.5, 0.3333, 0.4453], ["Ga", 0.6667, 0.6667, 0.4453], ["Ga", 0.8333, 1.0, 0.4453], ["Ga", 0.6667, 0.1667, 0.4453], ["Ga", 0.8333, 0.5, 0.4453], ["Ga", 0.0, 0.8333, 0.4453], ["Ga", 1.0, 0.3333, 0.4453], ["N", 0.0, 0.5, 0.4313], ["N", 0.1667, 0.8333, 0.4313], ["N", 0.0, 0.0, 0.4313], ["N", 0.1667, 0.3333, 0.4313], ["N", 0.3333, 0.6667, 0.4313], ["N", 0.3333, 0.1667, 0.4313], ["N", 0.5, 0.5, 0.4313], ["N", 0.6667, 0.8333, 0.4313], ["N", 0.5, 0.0, 0.4313], ["N", 0.6667, 0.3333, 0.4313], ["N", 0.8333, 0.6667, 0.4313], ["N", 0.8333, 0.1667, 0.4313], ["Ga", 0.0, 0.5, 0.3883], ["Ga", 0.1667, 0.8333, 0.3883], ["Ga", 0.0, 0.0, 0.3883], ["Ga", 0.1667, 0.3333, 0.3883], ["Ga", 0.3333, 0.6667, 0.3883], ["Ga", 0.3333, 0.1667, 0.3883], ["Ga", 0.5, 0.5, 0.3883], ["Ga", 0.6667, 0.8333, 0.3883], ["Ga", 0.5, 0.0, 0.3883], ["Ga", 0.6667, 0.3333, 0.3883], ["Ga", 0.8333, 0.6667, 0.3883], ["Ga", 0.8333, 0.1667, 0.3883], ["N", 0.1667, 0.6667, 0.3742], ["N", 0.3333, 1.0, 0.3742], ["N", 0.1667, 0.1667, 0.3742], ["N", 0.3333, 0.5, 0.3742], ["N", 0.5, 0.8333, 0.3742], ["N", 0.5, 0.3333, 0.3742], ["N", 0.6667, 0.6667, 0.3742], ["N", 0.8333, 1.0, 0.3742], ["N", 0.6667, 0.1667, 0.3742], ["N", 0.8333, 0.5, 0.3742], ["N", 0.0, 0.8333, 0.3742], ["N", 1.0, 0.3333, 0.3742], ["H", 0.3333, 1.0, 0.3518], ["H", 0.1667, 0.1667, 0.3518], ["H", 0.3333, 0.5, 0.3518], ["H", 0.5, 0.8333, 0.3518], ["H", 0.6667, 0.6667, 0.3518], ["H", 0.6667, 0.1667, 0.3518], ["H", 0.8333, 0.5, 0.3518], ["H", 0.0, 0.8333, 0.3518], ["H", 1.0, 0.3333, 0.3518], ["Ga", 0.9986, 0.4944, 0.0013], ["Ga", 0.1562, 0.8224, 0.0015], ["Ga", 0.0036, 0.0033, 0.001], ["Ga", 0.1696, 0.3285, 0.0021], ["Ga", 0.3295, 0.66, 0.9982], ["Ga", 0.336, 0.166, 0.0006], ["Ga", 0.498, 0.4988, 0.997], ["Ga", 0.668, 0.8308, 0.9988], ["Ga", 0.4939, 0.9933, 0.9969], ["Ga", 0.6652, 0.3331, 0.9969], ["Ga", 0.8282, 0.6627, 0.001], ["Ga", 0.835, 0.1679, 0.008], ["N", 0.1651, 0.6602, 0.015], ["N", 0.3302, 0.9931, 0.013], ["N", 0.1704, 0.1638, 0.0157], ["N", 0.3337, 0.499, 0.0141], ["N", 0.4984, 0.8306, 0.012], ["N", 0.5032, 0.3344, 0.0134], ["N", 0.6634, 0.6652, 0.0142], ["N", 0.8336, 0.9994, 0.0145], ["N", 0.6625, 0.1629, 0.0121], ["N", 0.8307, 0.495, 0.0139], ["N", 0.9946, 0.832, 0.0149], ["N", 0.0028, 0.3306, 0.0162], ["Ga", 0.1673, 0.6659, 0.0572], ["Ga", 0.3329, 0.9991, 0.0564], ["Ga", 0.1676, 0.1664, 0.0577], ["Ga", 0.3347, 0.501, 0.0566], ["Ga", 0.4993, 0.8326, 0.0557], ["Ga", 0.5008, 0.3349, 0.0562], ["Ga", 0.6655, 0.6658, 0.0566], ["Ga", 0.8332, 0.9977, 0.0578], ["Ga", 0.6634, 0.1665, 0.0569], ["Ga", 0.8325, 0.4992, 0.0567], ["Ga", 0.999, 0.8329, 0.0573], ["Ga", 0.0024, 0.335, 0.0586], ["N", 0.0, 0.5, 0.0711], ["N", 0.1667, 0.8333, 0.0711], ["N", 0.0, 0.0, 0.0711], ["N", 0.1667, 0.3333, 0.0711], ["N", 0.3333, 0.6667, 0.0711], ["N", 0.3333, 0.1667, 0.0711], ["N", 0.5, 0.5, 0.0711], ["N", 0.6667, 0.8333, 0.0711], ["N", 0.5, 0.0, 0.0711], ["N", 0.6667, 0.3333, 0.0711], ["N", 0.8333, 0.6667, 0.0711], ["N", 0.8333, 0.1667, 0.0711], ["Ga", 0.0, 0.5, 0.1141], ["Ga", 0.1667, 0.8333, 0.1141], ["Ga", 0.0, 0.0, 0.1141], ["Ga", 0.1667, 0.3333, 0.1141], ["Ga", 0.3333, 0.6667, 0.1141], ["Ga", 0.3333, 0.1667, 0.1141], ["Ga", 0.5, 0.5, 0.1141], ["Ga", 0.6667, 0.8333, 0.1141], ["Ga", 0.5, 0.0, 0.1141], ["Ga", 0.6667, 0.3333, 0.1141], ["Ga", 0.8333, 0.6667, 0.1141], ["Ga", 0.8333, 0.1667, 0.1141], ["N", 0.1667, 0.6667, 0.1282], ["N", 0.3333, 1.0, 0.1282], ["N", 0.1667, 0.1667, 0.1282], ["N", 0.3333, 0.5, 0.1282], ["N", 0.5, 0.8333, 0.1282], ["N", 0.5, 0.3333, 0.1282], ["N", 0.6667, 0.6667, 0.1282], ["N", 0.8333, 1.0, 0.1282], ["N", 0.6667, 0.1667, 0.1282], ["N", 0.8333, 0.5, 0.1282], ["N", 0.0, 0.8333, 0.1282], ["N", 1.0, 0.3333, 0.1282], ["Ga", 0.1667, 0.6667, 0.1712], ["Ga", 0.3333, 1.0, 0.1712], ["Ga", 0.1667, 0.1667, 0.1712], ["Ga", 0.3333, 0.5, 0.1712], ["Ga", 0.5, 0.8333, 0.1712], ["Ga", 0.5, 0.3333, 0.1712], ["Ga", 0.6667, 0.6667, 0.1712], ["Ga", 0.8333, 1.0, 0.1712], ["Ga", 0.6667, 0.1667, 0.1712], ["Ga", 0.8333, 0.5, 0.1712], ["Ga", 0.0, 0.8333, 0.1712], ["Ga", 1.0, 0.3333, 0.1712], ["N", 0.0, 0.5, 0.1853], ["N", 0.1667, 0.8333, 0.1853], ["N", 0.0, 0.0, 0.1853], ["N", 0.1667, 0.3333, 0.1853], ["N", 0.3333, 0.6667, 0.1853], ["N", 0.3333, 0.1667, 0.1853], ["N", 0.5, 0.5, 0.1853], ["N", 0.6667, 0.8333, 0.1853], ["N", 0.5, 0.0, 0.1853], ["N", 0.6667, 0.3333, 0.1853], ["N", 0.8333, 0.6667, 0.1853], ["N", 0.8333, 0.1667, 0.1853], ["Ga", 0.0, 0.5, 0.2283], ["Ga", 0.1667, 0.8333, 0.2283], ["Ga", 0.0, 0.0, 0.2283], ["Ga", 0.1667, 0.3333, 0.2283], ["Ga", 0.3333, 0.6667, 0.2283], ["Ga", 0.3333, 0.1667, 0.2283], ["Ga", 0.5, 0.5, 0.2283], ["Ga", 0.6667, 0.8333, 0.2283], ["Ga", 0.5, 0.0, 0.2283], ["Ga", 0.6667, 0.3333, 0.2283], ["Ga", 0.8333, 0.6667, 0.2283], ["Ga", 0.8333, 0.1667, 0.2283], ["N", 0.1667, 0.6667, 0.2424], ["N", 0.3333, 1.0, 0.2424], ["N", 0.1667, 0.1667, 0.2424], ["N", 0.3333, 0.5, 0.2424], ["N", 0.5, 0.8333, 0.2424], ["N", 0.5, 0.3333, 0.2424], ["N", 0.6667, 0.6667, 0.2424], ["N", 0.8333, 1.0, 0.2424], ["N", 0.6667, 0.1667, 0.2424], ["N", 0.8333, 0.5, 0.2424], ["N", 0.0, 0.8333, 0.2424], ["N", 1.0, 0.3333, 0.2424], ["H", 0.3333, 1.0, 0.2648], ["H", 0.1667, 0.1667, 0.2648], ["H", 0.3333, 0.5, 0.2648], ["H", 0.5, 0.8333, 0.2648], ["H", 0.6667, 0.6667, 0.2648], ["H", 0.6667, 0.1667, 0.2648], ["H", 0.8333, 0.5, 0.2648], ["H", 0.0, 0.8333, 0.2648], ["H", 1.0, 0.3333, 0.2648], ["O", 0.4162, 0.714, 0.7619], ["O", 0.539, 0.0108, 0.765], ["O", 0.5073, 0.5107, 0.6572], ["Tm", 0.1951, 0.1745, 0.934], ["O", 0.4802, 0.4556, 0.7628], ["O", 0.1364, 0.2391, 0.848], ["O", 0.375, 0.3367, 0.8191], ["Tm", 0.4922, 0.6716, 0.6785], ["O", 0.1916, 0.999, 0.7077], ["O", 0.7723, 0.4282, 0.8926], ["O", 0.2641, 0.0296, 0.8319], ["O", 0.9825, 0.1922, 0.7996], ["Tm", 0.7669, 0.0434, 0.8134], ["O", 0.1711, 0.4727, 0.7756], ["O", 0.1067, 0.7714, 0.9632], ["O", 0.6605, 0.848, 0.6571], ["O", 0.181, 0.8626, 0.6587], ["O", 0.995, 0.0189, 0.6575], ["O", 0.2998, 0.6315, 0.6553], ["Tm", 0.3793, 0.2224, 0.7479], ["O", 0.0196, 0.0187, 0.9609], ["Tm", 0.7494, 0.5853, 0.8703], ["Tm", 0.1089, 0.6118, 0.8681], ["O", 0.1637, 0.3436, 0.6583], ["O", 0.289, 0.0226, 0.7695], ["Tm", 0.0903, 0.3956, 0.82], ["Tm", 0.954, 0.169, 0.7504], ["O", 0.5847, 0.0853, 0.8968], ["O", 0.74, 0.0803, 0.7203], ["Ta", 0.004, 0.1856, 0.881], ["Tm", 0.0274, 0.5251, 0.7569], ["O", 0.608, 0.7081, 0.7187], ["Tm", 0.0564, 0.9255, 0.7488], ["O", 0.4917, 0.995, 0.9546], ["Tm", 0.6809, 0.0063, 0.9321], ["O", 0.3299, 0.1663, 0.6593], ["Tm", 0.1604, 0.1897, 0.6901], ["O", 0.7883, 0.9665, 0.7713], ["Tm", 0.6183, 0.8803, 0.7443], ["O", 0.0188, 0.9221, 0.7953], ["O", 0.9706, 0.4381, 0.9627], ["Tm", 0.4507, 0.0581, 0.8052], ["Tm", 0.4025, 0.7021, 0.809], ["O", 0.3022, 0.8254, 0.8035], ["Tm", 0.7053, 0.5988, 0.738], ["O", 0.9059, 0.7419, 0.7212], ["Tm", 0.4924, 0.1809, 0.9291], ["O", 0.6563, 0.4388, 0.8335], ["O", 0.5488, 0.5372, 0.8864], ["Tm", 0.7678, 0.382, 0.8011], ["O", 0.6692, 0.3254, 0.9556], ["O", 0.1631, 0.3121, 0.9626], ["O", 0.2888, 0.8253, 0.8827], ["Ta", 0.5526, 0.4755, 0.8029], ["O", 0.3063, 0.5889, 0.707], ["O", 0.8455, 0.1916, 0.6562], ["O", 0.1828, 0.3358, 0.9025], ["Tm", 0.8551, 0.5049, 0.9364], ["Tm", 0.1585, 0.1341, 0.8072], ["Tm", 0.8551, 0.5018, 0.6807], ["O", 0.8368, 0.0787, 0.8584], ["O", 0.4697, 0.1561, 0.71], ["Tm", 0.1422, 0.4578, 0.9372], ["O", 0.0401, 0.045, 0.8954], ["O", 0.0172, 0.4991, 0.6544], ["O", 0.5568, 0.2603, 0.7784], ["O", 0.0247, 0.7461, 0.8562], ["Tm", 0.7661, 0.2491, 0.8728], ["O", 0.5609, 0.6357, 0.8155], ["Tm", 0.4985, 0.8914, 0.8728], ["O", 0.6819, 0.3553, 0.6556], ["Tm", 0.511, 0.3408, 0.6804], ["O", 0.6924, 0.1912, 0.8266], ["O", 0.0991, 0.3315, 0.7139], ["O", 0.3754, 0.8728, 0.7082], ["O", 0.0852, 0.6009, 0.914], ["Tm", 0.6217, 0.6683, 0.9282], ["Ta", 0.1454, 0.4841, 0.6827], ["Tm", 0.3182, 0.8475, 0.7541], ["O", 0.3571, 0.2076, 0.8959], ["O", 0.8231, 0.7134, 0.9075], ["Tm", 0.0939, 0.7897, 0.8093], ["O", 0.6958, 0.8564, 0.959], ["Tm", 0.2653, 0.8027, 0.933], ["O", 0.027, 0.5249, 0.7093], ["Tm", 0.3124, 0.4769, 0.743], ["O", 0.5763, 0.8257, 0.9064], ["O", 0.8182, 0.6523, 0.9608], ["Tm", 0.1845, 0.961, 0.8753], ["Tm", 0.9837, 0.8421, 0.9382], ["O", 0.3529, 0.176, 0.9607], ["O", 0.4974, 0.5157, 0.9579], ["O", 0.4804, 0.0146, 0.6556], ["Tm", 0.6538, 0.201, 0.7375], ["O", 0.0942, 0.7429, 0.7614], ["O", 0.8764, 0.19, 0.9113], ["Tm", 0.3562, 0.3675, 0.8701], ["O", 0.9885, 0.3697, 0.8636], ["O", 0.5507, 0.8998, 0.8279], ["Ta", 0.3479, 0.9904, 0.6838], ["O", 0.1997, 0.9538, 0.9217], ["O", 0.9685, 0.0312, 0.7151], ["Tm", 0.9982, 0.8537, 0.6816], ["O", 0.2971, 0.6493, 0.9579], ["O", 0.74, 0.5509, 0.7816], ["O", 0.8478, 0.3177, 0.7619], ["O", 0.2613, 0.5749, 0.8434], ["O", 0.3567, 0.3385, 0.7114], ["O", 0.6878, 0.4236, 0.7148], ["Tm", 0.8129, 0.0283, 0.6806], ["O", 0.9912, 0.5283, 0.8094], ["O", 0.8625, 0.6709, 0.657], ["O", 0.1687, 0.1835, 0.7597]]}, "definitions": "The barrier for holes is the channel's valence edge less the insulator's, and that for electrons is the insulator's conduction edge less the channel's. By our own rule, the glass's valence edge passes over one filled level for every 20 anions, which in oxides usually puts it 0.2 to 0.7 eV under the highest, and with nitrogen can put it further. Its conduction edge passes over up to as many empty levels that are spread over fewer than ten atoms.", "run_times": ["r²SCAN and HSE06 on the channel's crystal in our DFT code (4 atoms): 11 s on 16 vCPUs (Intel Xeon).", "melt, quench and vibrations of the glass with PET-MAD, 6 runs (99 atoms): 2,076 to 2,192 s each on 4 vCPUs (AMD EPYC).", "r²SCAN relaxation of the glass in our DFT code, 6 runs (99 atoms): 139 to 626 s each on 16 vCPUs (Intel Xeon).", "levels of the glass in our DFT code, once with HSE06 and twice with dielectric-dependent PBE0, 6 runs (99 atoms): 319 to 425 s each on 16 vCPUs (Intel Xeon).", "melt and quench of the insulator on the channel with PET-MAD, 10 runs (281 atoms): 775 to 2,144 s each on 16 vCPUs (AMD EPYC, Intel Xeon).", "r²SCAN relaxation of the stack in our DFT code, 10 runs (371 atoms): 350 to 1,173 s each on 16 vCPUs (AMD EPYC, Intel Xeon)."]}